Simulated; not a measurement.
{"material": "amorphous SiO₂/largely crystalline HfO₂ with an oxide layer of 75% Ti and 25% Ga", "family": "dipole layers between amorphous silica and largely crystalline hafnia", "design": {"dopant": "Ga", "codopant": "Ti", "share": 75}, "added_cations_1e14_per_cm2": {"Ga": 1.81, "Ti": 5.44}, "method": "Learned potentials made this structure. NEP89 quenched the two films, and PET-MAD relaxed them, and then, with every mass set to 25 u, melted the middle of the stack at 5000 K, held it at 3200 K for 4.5 ps, cooled it to 1400 K in 9 ps and then to 100 K, and relaxed it. r²SCAN at 500 eV (PAW, Γ point, dipole correction) then relaxed it for up to 12 steps, towards 0.12 eV/Å. Atoms tagged 0 stayed where the potentials put them, and those tagged 2 moved as one body. The undoped stacks' and crystalline oxides' values were calculated beforehand in the DFT code, with the same PAW files. A threshold shift is the vacuum step of a blank, which is the same stack with a layer of HfO₂, less this stack's.", "check_against_measurements": "This method missed its check: for six elements, differences between mean shifts were 0.32 V off, where 0.25 was allowed and predicting no change gives 0.44. That supports a large change's direction, and not its size. The other quantities are unchecked. No measured shift was compared for Ga. Measured with Ti alone, in other stacks: about +0.25 V for 1 nm of its oxide (Maeng et al., Applied Physics Letters 96, 082905, 2010).", "limits": "There is no silicon channel, gate metal or fixed charge, and the layer was put at the interface by hand. The potentials have no explicit long-range electrostatics. PET-MAD's energies favour large dipoles more than r²SCAN's do, so it probably exaggerates differences between layers. The slab's free faces can set its gap. The melt's height is fixed by an assumed volume for each oxide, which the added thickness mostly repeats.", "note": "This is one small glass. Its step scatters from glass to glass by 0.6 to 1.2 V, depending on the layer, so only the mean of many is a prediction. A state's shares are as the DFT code divides it among the atoms, and another division would give other shares.", "zero_of_the_shifts": "The blank only adds HfO₂ to HfO₂, which should shift nothing, yet its vacuum step lies 0.26 ± 0.05 V from that of the stack with no layer, for an unknown cause. So the zero of these shifts is unsure by about that much, and those from the blank were mostly more negative than the measured ones.", "threshold_shift_of_all_cells_V": {"mean": 0.003, "standard_error": 0.065, "cells": 126, "mean_from_the_stack_with_no_layer": 0.259}, "r2SCAN": {"vacuum_step_hafnia_less_silica_eV": -0.889, "slab_gap_eV": 3.078, "highest_filled_state_shares": {"O": 0.95, "Si": 0.0, "Hf": 0.04, "Ti": 0.0, "Ga": 0.0}, "lowest_empty_state_shares": {"O": 0.18, "Si": 0.0, "Hf": 0.02, "Ti": 0.79, "Ga": 0.0}, "threshold_shift_V": -0.788, "largest_force_left_eV_per_angstrom": 0.091, "dopants": {"Ga": {"effective_coordination_number": 3.85, "oxygen_bond_angstrom": 1.83, "share_of_its_oxygens_on_Si": 0.5, "share_of_its_oxygens_on_Hf": 0.38}, "Ti": {"effective_coordination_number": 4.33, "oxygen_bond_angstrom": 1.877, "share_of_its_oxygens_on_Si": 0.32, "share_of_its_oxygens_on_Hf": 0.6}}, "Si_O_Si_bridges": 40, "oxygens_on_one_Si": 16, "O_O_bonds": 0}, "structure_from_the_learned_potentials": {"cell_angstrom": [10.5, 10.5, 29.0], "elements": "O O O O Si O O Si Si Si O O Si O O O O Si Si O O O O O Si Si O Si O O O O O Si Si Si O Si Si Si Si O O O O O O Si O O O O O O O O O O Si Si Si O O Si O O Si O O O Si O O O Hf O O Hf O O O Hf O O Hf O Hf Hf O O O O Hf Hf Hf O O O Hf Hf O O O O O O O Hf Hf Hf Hf O O Hf Hf O O O O Hf O O Hf Hf O Hf O Hf O O O Hf O O O O O O Hf O O O O O O O O O Ti Ti O O O O Ti O O Ga Ti O O Ga O Ti Ti O O", "tags": "01001011111001110110111010011010100000000111001001101010000100000110111021211212122221222112111221122222221111111222111112112112121212122222121111111111111111111111111", "positions_angstrom": [[6.782, 2.084, 7.568], [9.902, 10.299, 12.526], [2.41, 1.189, 8.365], [6.141, 0.869, 5.328], [8.838, 9.066, 12.386], [6.708, 7.78, 6.597], [3.971, 8.073, 10.362], [8.467, 7.512, 16.752], [10.482, 5.644, 9.89], [5.211, 7.175, 10.77], [7.923, 8.464, 15.578], [4.824, 8.987, 5.449], [7.979, 6.825, 7.015], [5.193, 2.379, 12.122], [4.886, 5.714, 10.184], [1.004, 6.832, 10.368], [10.348, 5.186, 8.25], [2.351, 0.562, 9.855], [8.22, 7.471, 9.917], [9.706, 1.882, 7.971], [1.216, 1.018, 10.876], [5.302, 7.923, 14.745], [8.961, 6.088, 10.351], [5.014, 4.557, 7.765], [5.34, 1.78, 13.626], [10.426, 5.354, 6.635], [1.465, 5.712, 6.183], [0.246, 4.009, 12.466], [2.04, 9.445, 9.492], [2.702, 5.34, 8.461], [0.363, 4.385, 10.875], [10.083, 3.88, 6.078], [9.597, 4.916, 13.196], [9.359, 0.531, 8.805], [7.016, 2.098, 5.955], [4.957, 0.007, 6.056], [5.346, 5.989, 5.507], [6.513, 0.741, 8.425], [1.21, 9.049, 8.089], [5.143, 7.518, 6.116], [9.977, 2.309, 6.424], [6.622, 7.578, 10.107], [10.249, 2.445, 12.496], [9.277, 7.7, 13.197], [9.336, 6.486, 6.139], [7.905, 10.429, 8.444], [3.705, 0.856, 10.63], [2.366, 6.455, 7.334], [0.948, 1.643, 6.089], [9.104, 6.147, 15.997], [6.039, 1.361, 9.843], [7.331, 5.355, 7.204], [7.401, 9.485, 12.968], [8.602, 1.874, 5.615], [4.096, 3.38, 9.839], [1.222, 7.476, 7.879], [6.362, 3.542, 5.555], [3.753, 7.246, 6.98], [2.174, 0.802, 6.769], [5.406, 6.565, 13.88], [5.979, 4.816, 6.485], [10.334, 9.829, 8.364], [5.356, 10.391, 7.654], [4.13, 4.898, 9.082], [1.809, 9.721, 6.741], [6.93, 5.946, 14.057], [4.778, 2.09, 10.573], [3.577, 0.885, 5.949], [9.266, 1.031, 10.339], [5.348, 7.037, 12.346], [10.271, 1.088, 11.611], [8.545, 7.534, 8.334], [7.611, 5.558, 21.845], [7.503, 1.744, 17.932], [2.359, 6.678, 22.142], [4.42, 9.204, 17.727], [1.567, 7.57, 17.609], [9.361, 1.426, 22.143], [5.794, 9.238, 19.813], [7.609, 8.085, 21.653], [4.644, 0.268, 13.767], [4.109, 4.094, 23.242], [4.101, 2.837, 21.659], [5.86, 8.05, 23.605], [2.359, 1.429, 22.143], [4.624, 2.834, 14.666], [5.861, 6.676, 22.137], [4.109, 9.343, 23.24], [2.362, 5.244, 23.672], [7.183, 7.06, 17.712], [6.253, 0.311, 16.276], [0.606, 8.084, 21.656], [4.094, 8.072, 19.514], [9.508, 0.562, 18.265], [4.126, 2.856, 19.459], [5.863, 5.242, 23.665], [0.608, 2.835, 21.661], [1.581, 0.849, 14.216], [5.863, 0.13, 18.327], [5.861, 1.427, 22.142], [9.36, 2.799, 23.613], [2.357, 8.051, 23.611], [5.86, 10.491, 23.668], [2.361, 10.493, 23.669], [4.109, 0.312, 21.85], [7.609, 2.834, 21.658], [6.004, 6.775, 19.976], [2.449, 9.368, 17.269], [7.48, 2.932, 19.567], [0.852, 3.219, 19.508], [0.742, 1.778, 15.785], [2.249, 6.786, 19.998], [7.999, 3.536, 16.069], [0.61, 9.34, 23.24], [7.61, 9.339, 23.238], [9.361, 10.489, 23.67], [10.258, 9.849, 19.57], [2.306, 1.891, 19.983], [4.182, 1.418, 17.909], [6.418, 9.535, 14.688], [9.322, 7.042, 20.097], [7.61, 0.31, 21.851], [0.535, 8.045, 19.46], [5.977, 5.431, 18.376], [9.359, 8.048, 23.608], [7.647, 8.13, 19.522], [2.626, 4.203, 19.063], [7.612, 4.093, 23.238], [5.837, 1.558, 19.952], [9.359, 5.242, 23.667], [0.99, 0.258, 17.148], [0.61, 4.091, 23.244], [4.942, 3.859, 17.53], [5.859, 2.802, 23.61], [4.223, 5.495, 14.178], [0.61, 0.308, 21.85], [0.612, 5.557, 21.851], [2.359, 2.801, 23.615], [9.362, 6.676, 22.138], [4.101, 8.087, 21.656], [7.946, 4.511, 18.464], [4.109, 5.56, 21.85], [5.76, 4.116, 19.896], [9.332, 1.933, 19.956], [10.484, 2.49, 17.838], [4.116, 6.423, 18.193], [6.859, 1.534, 14.156], [0.007, 3.7, 15.599], [2.768, 10.046, 13.796], [8.71, 6.215, 14.056], [2.426, 9.241, 19.348], [8.839, 8.684, 10.794], [2.387, 5.423, 16.168], [2.773, 9.155, 15.305], [2.836, 4.422, 14.743], [9.491, 8.104, 17.819], [2.485, 2.856, 15.966], [2.242, 8.03, 10.92], [7.627, 1.812, 15.929], [9.238, 0.992, 16.012], [0.38, 4.986, 18.283], [4.235, 2.541, 16.459], [7.798, 9.889, 18.518], [2.264, 5.822, 17.969], [9.563, 4.349, 16.916], [1.645, 4.211, 13.329], [2.22, 8.968, 12.453]]}, "structure_after_r2SCAN": {"cell_angstrom": [10.5, 10.5, 29.0], "elements": "O O O O Si O O Si Si Si O O Si O O O O Si Si O O O O O Si Si O Si O O O O O Si Si Si O Si Si Si Si O O O O O O Si O O O O O O O O O O Si Si Si O O Si O O Si O O O Si O O O Hf O O Hf O O O Hf O O Hf O Hf Hf O O O O Hf Hf Hf O O O Hf Hf O O O O O O O Hf Hf Hf Hf O O Hf Hf O O O O Hf O O Hf Hf O Hf O Hf O O O Hf O O O O O O Hf O O O O O O O O O Ti Ti O O O O Ti O O Ga Ti O O Ga O Ti Ti O O", "tags": "01001011111001110110111010011010100000000111001001101010000100000110111021211212122221222112111221122222221111111222111112112112121212122222121111111111111111111111111", "positions_angstrom": [[6.782, 2.084, 7.568], [9.913, 10.293, 12.515], [2.41, 1.189, 8.365], [6.141, 0.869, 5.328], [8.887, 9.042, 12.308], [6.708, 7.78, 6.597], [3.973, 7.986, 10.125], [8.506, 7.472, 16.534], [10.49, 5.607, 9.874], [5.198, 7.156, 10.709], [7.967, 8.426, 15.364], [4.824, 8.987, 5.449], [7.979, 6.825, 7.015], [5.204, 2.431, 12.026], [4.95, 5.652, 10.187], [1.03, 6.765, 10.36], [10.348, 5.186, 8.25], [2.351, 0.549, 9.846], [8.251, 7.45, 9.917], [9.706, 1.882, 7.971], [1.216, 1.012, 10.855], [5.338, 7.83, 14.721], [8.978, 6.064, 10.346], [5.014, 4.557, 7.765], [5.403, 1.715, 13.459], [10.426, 5.354, 6.635], [1.465, 5.712, 6.183], [0.269, 3.977, 12.374], [2.043, 9.441, 9.473], [2.702, 5.34, 8.461], [0.365, 4.294, 10.775], [10.083, 3.88, 6.078], [9.62, 4.906, 13.052], [9.359, 0.531, 8.805], [7.016, 2.098, 5.955], [4.957, 0.007, 6.056], [5.346, 5.989, 5.507], [6.513, 0.741, 8.425], [1.21, 9.049, 8.089], [5.143, 7.518, 6.116], [9.977, 2.309, 6.424], [6.667, 7.55, 10.187], [10.256, 2.423, 12.492], [9.394, 7.694, 13.087], [9.336, 6.486, 6.139], [7.905, 10.429, 8.444], [3.708, 0.844, 10.612], [2.366, 6.455, 7.334], [0.948, 1.643, 6.089], [9.112, 6.105, 15.78], [6.033, 1.357, 9.827], [7.331, 5.355, 7.204], [7.404, 9.386, 12.806], [8.602, 1.874, 5.615], [4.049, 3.362, 9.782], [1.222, 7.476, 7.879], [6.362, 3.542, 5.555], [3.753, 7.246, 6.98], [2.174, 0.802, 6.769], [5.395, 6.531, 13.765], [5.979, 4.816, 6.485], [10.334, 9.829, 8.364], [5.356, 10.391, 7.654], [4.13, 4.898, 9.082], [1.809, 9.721, 6.741], [6.947, 5.966, 13.734], [4.759, 2.095, 10.511], [3.577, 0.885, 5.949], [9.264, 1.037, 10.335], [5.091, 7.131, 12.299], [10.278, 1.074, 11.596], [8.545, 7.534, 8.334], [7.605, 5.539, 21.581], [7.522, 1.708, 17.675], [2.353, 6.658, 21.878], [4.45, 9.158, 17.508], [1.621, 7.622, 17.365], [9.355, 1.407, 21.879], [5.814, 9.223, 19.584], [7.603, 8.066, 21.389], [4.721, 0.198, 13.539], [4.103, 4.075, 22.978], [4.095, 2.818, 21.395], [5.854, 8.031, 23.341], [2.353, 1.41, 21.879], [4.68, 2.706, 14.523], [5.855, 6.657, 21.873], [4.102, 9.324, 22.976], [2.356, 5.224, 23.408], [7.217, 7.019, 17.482], [6.251, 0.286, 16.034], [0.6, 8.065, 21.392], [4.12, 8.037, 19.254], [9.51, 0.553, 18.009], [4.118, 2.828, 19.212], [5.856, 5.223, 23.401], [0.601, 2.816, 21.396], [1.67, 0.889, 13.992], [5.882, 0.095, 18.095], [5.854, 1.407, 21.878], [9.354, 2.78, 23.349], [2.351, 8.032, 23.347], [5.853, 10.471, 23.404], [2.354, 10.473, 23.405], [4.103, 0.292, 21.585], [7.603, 2.815, 21.393], [6.003, 6.756, 19.717], [2.481, 9.442, 17.093], [7.479, 2.9, 19.308], [0.854, 3.226, 19.264], [0.75, 1.774, 15.533], [2.247, 6.751, 19.715], [8.035, 3.504, 15.801], [0.603, 9.32, 22.976], [7.604, 9.32, 22.974], [9.354, 10.47, 23.406], [10.239, 9.837, 19.321], [2.293, 1.888, 19.723], [4.126, 1.319, 17.682], [6.42, 9.447, 14.521], [9.318, 7.019, 19.839], [7.604, 0.29, 21.587], [0.524, 8.046, 19.204], [5.983, 5.389, 18.143], [9.353, 8.028, 23.344], [7.648, 8.108, 19.277], [2.632, 4.18, 18.796], [7.605, 4.073, 22.974], [5.834, 1.538, 19.682], [9.353, 5.222, 23.403], [0.989, 0.3, 16.942], [0.604, 4.072, 22.98], [4.974, 3.768, 17.327], [5.853, 2.783, 23.346], [4.312, 5.388, 14.123], [0.604, 0.289, 21.586], [0.606, 5.537, 21.587], [2.352, 2.782, 23.351], [9.356, 6.656, 21.874], [4.095, 8.067, 21.391], [7.959, 4.462, 18.207], [4.103, 5.541, 21.586], [5.767, 4.101, 19.663], [9.328, 1.908, 19.697], [10.451, 2.531, 17.585], [4.134, 6.37, 17.946], [6.945, 1.488, 13.91], [0.04, 3.694, 15.354], [2.83, 10.054, 13.611], [8.732, 6.212, 13.872], [2.448, 9.232, 19.143], [8.927, 8.683, 10.713], [2.318, 5.448, 15.953], [2.853, 9.205, 15.135], [2.825, 4.409, 14.613], [9.549, 8.072, 17.57], [2.496, 2.853, 15.786], [2.29, 7.971, 10.821], [7.658, 1.788, 15.678], [9.27, 0.97, 15.762], [0.388, 4.999, 18.06], [4.242, 2.462, 16.263], [7.81, 9.842, 18.232], [2.262, 5.848, 17.774], [9.593, 4.285, 16.708], [1.693, 4.205, 13.158], [2.258, 8.934, 12.323]]}, "run_times": ["melt and quench of 2 cells with the learned potential PET-MAD, 64 runs (167 atoms): 2,525 to 5,817 s each on 4 vCPUs (AMD EPYC, Intel Xeon).", "r²SCAN relaxation, 128 runs (167 atoms): 104 to 1,191 s each on 16 vCPUs (AMD EPYC, Intel Xeon).", "HSE06 single point, 4 runs (167 atoms): 773 to 1,158 s each on 16 vCPUs (Intel Xeon)."]}